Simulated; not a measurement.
{"material": "amorphous Zr₆₁Hf₃₉ oxide", "family": "amorphous high-κ oxides", "design": {"base": "Hf", "second": "Zr", "second_percent": 61, "third": null, "third_percent": 0, "fourth": null, "fourth_percent": 0, "nitrogen": 0}, "nominal_atomic_percent": {"Hf": 13.0, "O": 66.67, "Zr": 20.33}, "method": "One cell of this glass, which learned potentials quenched from the melt and DFT then relaxed. One cell's values scatter about the glass's. Springs kept the hot anions from pairing. So fast a quench leaves more disorder than a real glass has, and the composition may really crystallise or unmix. VASP then calculated the cells in r²SCAN+rVV10 at one k-point, without spin. A learned potential proposes how the ions follow a strain or a field, and directions in which it slides are pinned. That can leave one cell's modulus a fifth too high. The moduli are Voigt's averages, an upper bound. Neighbours are counted within 1.32 times the cation's usual distance to its three nearest anions, and their means are over the cations. The mean bond length averages each kind of bond's median. The formation energy is from the elements' crystals and molecules, with no correction. The electrons' responses are plain r²SCAN's. The spectrum is of independent electrons on a finer mesh, with the empty bands raised by HSE06's shift. Tauc's line is fitted where α is 30,000 to 200,000 per cm, and no gap is given where it ends well below the cells' lowest transitions. The index is at 633 nm, from ε∞ in a finite field, with that spectrum's dispersion.", "check_against_measurements": {"summary": "Against measurements on dense films and bulk glasses of oxides and oxynitrides, this method's mean error, and its root-mean-square error in a change, were: density 1% low and 5% (45 cases); Young's modulus 18% low and 21% (29 cases); index 1% high and 3% (34 cases); dielectric constant κ 3% low and 37% (76 cases); Tauc gap 13% low and 23% (31 cases, and 1 with no value). Over amorphous materials of all sorts, they were 1% high and 2% for 50 bond lengths, and 1% high and 13% for 53 coordination numbers. No formation energy or thermal conductivity was compared.", "properties": {"density": {"bar": "met", "least_change_taken_as_resolved": "12%"}, "Young's modulus": {"bar": "missed, with an error in a change of 21% (23% among films), against a bar of 11% and 64% for predicting no change", "least_change_taken_as_resolved": "26%"}, "refractive index": {"bar": "missed, with an error in a change of 4.1% among films, against a bar of 3.5% and 19% for predicting no change", "least_change_taken_as_resolved": "7%"}, "dielectric constant κ": {"bar": "missed, with an error in a change of 37% (45% among films), against a bar of 15% and 90% for predicting no change", "least_change_taken_as_resolved": "57%"}, "Tauc gap": {"bar": "missed, with an error in a change of 23%, against a bar of 9% and 39% for predicting no change", "least_change_taken_as_resolved": "26%"}, "mean bond length": {"bar": "missed, with an error in a change of 2.7% among films, against a bar of 2% and 22% for predicting no change", "least_change_taken_as_resolved": "4%"}, "mean coordination number": {"bar": "missed, with an error in a change of 13% (15% among films), against a bar of 10% and 69% for predicting no change", "least_change_taken_as_resolved": "17%"}}}, "known_limit": "In the comparison with measurements, five of nine films with much La or Zr had a calculated κ of 1.6 to 1.8 times the measured one, though two of LaLuO₃ had a third too little. So a rise in κ that comes from adding either may not be real.", "atoms_in_the_cell": {"Hf": 13, "O": 66, "Zr": 20}, "density_g_per_cm3": 6.884, "youngs_modulus_gpa": 130.603, "mean_coordination": 6.394, "mean_bond_length_angstrom": 2.117, "formation_energy_ev_per_atom": -3.673, "static_dielectric_constant": 19.793, "refractive_index": 2.131, "tauc_gap_ev": 5.206, "bulk_modulus_gpa": 104.319, "shear_modulus_gpa": 50.569, "electronic_dielectric_constant": 4.395, "hse06_gap_between_levels_at_gamma_ev": 5.269, "failures": [], "structure_from_the_learned_potential": {"cubic_cell_side_angstrom": 10.799, "positions_angstrom": {"Hf": [[4.299, 8.813, 0.278], [7.743, 0.112, 4.454], [2.084, 5.568, 10.517], [6.119, 0.7, 0.989], [7.187, 1.803, 7.248], [0.785, 7.442, 5.222], [3.735, 2.791, 0.323], [1.49, 8.081, 2.067], [8.092, 5.139, 6.184], [4.75, 8.755, 3.538], [6.159, 5.038, 2.874], [4.81, 4.152, 7.84], [4.957, 1.711, 3.962]], "O": [[5.139, 2.232, 7.636], [4.71, 4.551, 1.373], [6.709, 0.881, 2.929], [0.116, 9.519, 1.225], [3.017, 0.024, 7.112], [7.144, 5.301, 0.942], [6.287, 5.096, 9.021], [5.024, 3.809, 4.038], [9.815, 4.198, 5.535], [3.946, 10.644, 3.93], [4.58, 5.395, 6.286], [1.402, 9.021, 3.926], [6.475, 9.246, 4.659], [6.292, 0.015, 7.744], [0.523, 0.472, 8.795], [3.277, 9.903, 9.537], [0.871, 6.799, 0.617], [8.841, 1.272, 5.954], [0.576, 0.816, 6.117], [3.878, 4.455, 9.706], [3.497, 7.677, 2.397], [2.346, 3.679, 3.233], [9.662, 3.679, 10.652], [3.543, 7.458, 7.913], [0.149, 2.952, 8.171], [5.334, 1.861, 10.255], [1.179, 1.196, 3.672], [2.755, 3.859, 7.356], [1.031, 9.237, 6.356], [9.37, 0.808, 3.396], [6.247, 8.117, 8.122], [9.006, 9.444, 5.392], [8.342, 9.262, 0.015], [1.729, 5.669, 5.516], [0.847, 5.47, 9.054], [3.39, 1.99, 5.275], [8.035, 1.049, 0.433], [10.68, 1.21, 0.58], [6.382, 1.335, 5.357], [8.846, 6.745, 2.631], [0.481, 6.966, 7.209], [7.031, 6.798, 5.854], [3.897, 8.301, 5.338], [2.57, 9.479, 1.044], [2.429, 1.309, 0.961], [8.044, 2.866, 8.822], [3.611, 6.935, 10.579], [4.751, 1.955, 1.915], [6.156, 7.026, 3.178], [9.188, 5.402, 7.941], [5.305, 9.738, 1.789], [9.228, 8.7, 8.121], [1.911, 3.829, 0.615], [10.348, 3.38, 3.027], [8.908, 6.675, 10.316], [8.67, 0.438, 8.364], [2.94, 1.837, 9.258], [6.046, 7.616, 0.245], [0.965, 8.71, 9.413], [9.628, 6.742, 5.129], [1.171, 3.161, 5.748], [0.674, 6.571, 3.312], [5.705, 10.154, 10.153], [8.207, 9.207, 2.659], [7.818, 4.784, 4.016], [6.816, 3.803, 6.707]], "Zr": [[0.572, 4.774, 7.097], [2.178, 10.69, 4.945], [9.956, 10.338, 7.002], [9.259, 10.653, 1.561], [1.194, 2.545, 2.088], [9.74, 1.939, 9.604], [10.402, 2.162, 4.802], [10.41, 7.276, 9.047], [5.307, 5.733, 10.67], [2.325, 8.94, 7.94], [7.888, 7.591, 1.053], [7.383, 9.468, 8.928], [7.985, 7.844, 4.314], [5.093, 7.357, 6.623], [1.832, 1.917, 7.528], [1.369, 10.646, 10.697], [3.026, 4.04, 5.054], [4.578, 0.573, 8.751], [8.297, 4.722, 9.782], [9.896, 5.29, 3.546]]}}, "structure_relaxed_by_dft": {"cubic_cell_side_angstrom": 10.785, "positions_angstrom": {"Hf": [[4.296, 8.791, 0.266], [7.735, 0.098, 4.453], [2.079, 5.548, 10.515], [6.122, 0.696, 0.984], [7.168, 1.802, 7.237], [0.793, 7.442, 5.214], [3.731, 2.781, 0.33], [1.48, 8.083, 2.061], [8.095, 5.137, 6.187], [4.743, 8.745, 3.522], [6.155, 5.021, 2.866], [4.809, 4.161, 7.813], [4.952, 1.699, 3.955]], "O": [[5.125, 2.237, 7.638], [4.692, 4.533, 1.369], [6.705, 0.875, 2.926], [0.128, 9.511, 1.223], [3.017, 0.026, 7.114], [7.127, 5.276, 0.941], [6.273, 5.11, 8.996], [5.013, 3.798, 4.032], [9.797, 4.178, 5.526], [3.95, 10.629, 3.902], [4.571, 5.405, 6.259], [1.394, 9.019, 3.906], [6.453, 9.216, 4.665], [6.276, 0.009, 7.728], [0.494, 0.446, 8.758], [3.281, 9.867, 9.516], [0.847, 6.801, 0.587], [8.828, 1.259, 5.957], [0.582, 0.825, 6.104], [3.861, 4.448, 9.685], [3.488, 7.662, 2.389], [2.318, 3.685, 3.219], [9.654, 3.68, 10.645], [3.573, 7.439, 7.922], [0.148, 2.949, 8.158], [5.322, 1.852, 10.241], [1.175, 1.19, 3.661], [2.763, 3.85, 7.341], [1.036, 9.243, 6.332], [9.358, 0.805, 3.402], [6.269, 8.111, 8.092], [8.996, 9.417, 5.399], [8.317, 9.27, 0.055], [1.725, 5.659, 5.494], [0.865, 5.468, 9.034], [3.369, 1.972, 5.258], [8.038, 1.068, 0.433], [10.674, 1.203, 0.569], [6.369, 1.327, 5.353], [8.847, 6.739, 2.628], [0.511, 6.984, 7.204], [7.015, 6.775, 5.831], [3.855, 8.312, 5.333], [2.576, 9.473, 1.039], [2.434, 1.303, 0.984], [8.026, 2.878, 8.813], [3.592, 6.918, 10.574], [4.756, 1.949, 1.913], [6.148, 7.014, 3.138], [9.184, 5.408, 7.941], [5.311, 9.71, 1.782], [9.239, 8.702, 8.147], [1.902, 3.809, 0.616], [10.309, 3.369, 3.02], [8.876, 6.686, 10.313], [8.639, 0.445, 8.362], [2.901, 1.805, 9.271], [6.033, 7.598, 0.22], [0.984, 8.702, 9.402], [9.62, 6.711, 5.141], [1.174, 3.165, 5.74], [0.674, 6.575, 3.304], [5.698, 10.141, 10.138], [8.2, 9.206, 2.686], [7.805, 4.799, 4.015], [6.805, 3.798, 6.692]], "Zr": [[0.581, 4.773, 7.088], [2.191, 10.684, 4.936], [9.964, 10.329, 7.021], [9.259, 10.643, 1.562], [1.167, 2.528, 2.079], [9.715, 1.941, 9.594], [10.381, 2.157, 4.802], [10.413, 7.256, 9.072], [5.284, 5.72, 10.649], [2.326, 8.907, 7.917], [7.854, 7.594, 1.084], [7.384, 9.463, 8.925], [7.993, 7.83, 4.329], [5.092, 7.366, 6.6], [1.834, 1.921, 7.506], [1.397, 10.642, 10.664], [3.022, 4.042, 5.03], [4.565, 0.568, 8.732], [8.275, 4.727, 9.786], [9.893, 5.278, 3.543]]}}, "run_times": ["melt and quench on the learned potential PET-MAD-S 1.6, 6 runs (99 to 102 atoms): 3,429 to 4,422 s each on 4 vCPUs (Intel Xeon).", "r²SCAN+rVV10 relaxation in VASP, 6 runs (99 to 102 atoms): 309 to 1,615 s each on 16 vCPUs (AMD EPYC, Intel Xeon).", "r²SCAN response to a field in VASP, 4 runs (99 to 102 atoms): 1,463 to 2,688 s each on 16 vCPUs (AMD EPYC).", "r²SCAN+rVV10 force constants in VASP, 4 runs (99 to 102 atoms): 543 to 850 s each on 16 vCPUs (AMD EPYC, Intel Xeon).", "r²SCAN+rVV10 elastic constants in VASP, 6 runs (99 to 102 atoms): 685 to 1,283 s each on 16 vCPUs (AMD EPYC, Intel Xeon).", "HSE06 levels in VASP, 4 runs (99 to 102 atoms): 175 to 285 s each on 16 vCPUs (AMD EPYC, Intel Xeon).", "r²SCAN optical spectrum in VASP, 4 runs (99 to 102 atoms): 553 to 1,111 s each on 16 vCPUs (AMD EPYC, Intel Xeon)."]}